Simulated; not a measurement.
{"formula": "Ce5NiGe2", "space_group": "P4/ncc", "property": "a calculation that gave no result", "of": {"calculation": "relaxation and ground state"}, "method": {"name": "r²SCAN", "program": "dft"}, "structure": {"origin_choice": 2, "cell": {"a": 11.444, "c": 6.116}, "sites": [["Ce", "4b", 0.75, 0.25, 0], ["Ce", "16g", 0.0384, 0.1704, 0.1704], ["Ni", "4c", 0.25, 0.25, 0.4295], ["Ge", "8f", 0.0869, 0.9131, 0.25]], "relaxed_in": null, "starting_structure": "a calculated one from the Materials Project"}, "notes_on_the_results": {"notes": ["It was stopped before it finished."]}, "run_times": {"relaxation_and_ground_state": ["The learned potential PET-OMat, first guess at the structure, which DFT may not use (32 atoms): 8 s on 4 vCPUs (AMD EPYC).", "r²SCAN single point, with its SCF unconverged (32 atoms, 12 k-points, spin-polarised): 22 min on 4 vCPUs (Intel Xeon).", "r²SCAN single point, with its SCF unconverged, 42 runs (spin-polarised): from 5.2 min to 40 min (both of those: 32 atoms, 72 k-points, light settings) on 16 vCPUs, summing to 12 h.", "r²SCAN single point (32 atoms, 12 k-points, spin-polarised): 2.0 min on 4 vCPUs (Intel Xeon).", "r²SCAN single point, 22 runs (32 atoms, 72 k-points, light settings): from 17 s to 40 min (spin-polarised) on 16 vCPUs, summing to 5.6 h.", "r²SCAN single point, 17 runs (32 atoms, spin-polarised): from 3.4 min to 47 min (both of those: 72 k-points, light settings) on 16 vCPUs, summing to 4.9 h.", "r²SCAN single point, 21 runs (spin-polarised): from 30 min (32 atoms, 72 k-points, light settings) to 1.7 h (64 atoms, 36 k-points, light settings) on 32 vCPUs, summing to 19 h.", "r²SCAN relaxation (32 atoms, 72 k-points, spin-polarised, 9 steps): 4.2 min on 16 vCPUs (Intel Xeon).", "r²SCAN relaxation, with its SCF unconverged, 2 runs (32 atoms, spin-polarised): 7.1 min (24 k-points) and 8.0 min (54 k-points) on 16 vCPUs (Intel Xeon).", "r²SCAN relaxation (32 atoms, 24 k-points, spin-polarised, 5 steps): 55 min on 16 vCPUs (AMD EPYC).", "r²SCAN relaxation (32 atoms, 54 k-points, spin-polarised, 5 steps): 56 min on 32 vCPUs (Intel Xeon).", "Together these used 1023 vCPU-hours."]}}